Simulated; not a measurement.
{"formula": "Be2SiO4", "space_group": "R-3", "property": "relaxed structure and ground state", "method": {"name": "HSEsol", "program": "dft", "in_general": "The crystal is relaxed with density functional theory in a plane-wave PAW code, using HSEsol, a hybrid of PBEsol with a quarter of exact exchange at short range, with spin. DFT starts from a learned potential's guess (PET-MAD or PET-OMat) where that lies near the starting structure, and from the starting structure too where the guess goes far. A few collinear magnetic orders are tried wherever a moment survives, and the relaxation keeps the starting symmetry unless such an order lowers it. All this is at 0 K, for perfectly ordered crystals, without zero-point energy, spin–orbit coupling, a Hubbard U or long-range dispersion forces. Here r²SCAN relaxes each crystal first and searches its magnetic orders. HSEsol then relaxes it again on a coarser k-mesh, and its energy is corrected to the usual mesh by the change that r²SCAN shows between the two. In HSE06, where we tested it, that leaves an error of about 2 meV per atom in an insulator, and up to 20 in a metal. Where both functionals give a crystal no moments and a gap of over 0.15 eV, and r²SCAN shows that the coarser mesh displaces its structure, that is corrected in the same way.", "caveats": ["HSEsol keeps HSE06's screening length, which HSE06's authors chose partly by its agreement with 13 solids' measured band gaps, and this crystal may have been among them."]}, "values": {"volume_Å3_per_atom": 8.65, "density_g_per_cm3": 3.02, "formation_energy_eV_per_atom": -2.98, "band_gap_eV": 7.88, "least_direct_gap_eV": 7.94, "magnetic_order": "none"}, "structure": {"cell": {"a": 12.395, "c": 8.19}, "sites": [["Be", "18f", 0.0158, 0.2101, 0.4156], ["Be", "18f", 0.0178, 0.2119, 0.0844], ["Si", "18f", 0.0162, 0.2118, 0.7499], ["O", "18f", 0.0003, 0.6674, 0.5835], ["O", "18f", 0.087, 0.209, 0.5844], ["O", "18f", 0.0881, 0.2094, 0.2498], ["O", "18f", 0.0883, 0.2102, 0.9155]], "relaxed_in": "HSEsol", "starting_structure": "a measured one from the Crystallography Open Database", "before_relaxation": {"space_group": "R-3", "cell": {"a": 12.472, "c": 8.251}, "sites": [["Be", "18f", 0.0159, 0.2102, 0.4156], ["Be", "18f", 0.0178, 0.2119, 0.0846], ["Si", "18f", 0.016, 0.2116, 0.7499], ["O", "18f", 0.0001, 0.6672, 0.5834], ["O", "18f", 0.0866, 0.2089, 0.5849], ["O", "18f", 0.0885, 0.2097, 0.2497], ["O", "18f", 0.0878, 0.2101, 0.915]]}}, "measured": ["Measured at an unlisted temperature: a = 12.472 Å and c = 8.251 Å (Downs and Gibbs, American Mineralogist 72, 769, 1987; COD 9001088). The relaxed volume is 2.0% smaller. In the measured cell, the relaxed fractional coordinates put every atom within 0.01 Å of its measured place."], "notes_on_the_results": {"notes": ["Relaxed Be₂SiO₄: space group R-3, 42 atoms in the primitive cell, 8.65 Å³ per atom, 3.02 g/cm³", "Neighbours: Be1 and Be2 have 4 O at 1.62 to 1.64 Å [BeO₄ tetrahedron, angles 108 to 114°]. Si has 4 O (2 at 1.62 and 2 at 1.63 Å) [SiO₄ tetrahedron]. O1, O2, O3 and O4 have 1 Si at 1.62 to 1.63 Å and 2 Be at 1.62 to 1.64 Å. The shortest Be–Be distance is 2.71 Å, Be–Si 2.74 Å and Si–Si 3.69 Å.", "Formation energy: −2.980 eV per atom, from hcp Be (space group P6_3/mmc), Si (space group Fd-3m) and O₂ molecules.", "Magnetism: no moments.", "r²SCAN had relaxed the crystal to 8.80 Å³ per atom.", "Band gap (HSEsol): 7.88 eV, indirect, from a point near k = (0, 0, 0.39) to Γ. At their nearest, the two edges' k-points lie 0.30 Å⁻¹ apart. The least direct gap is 7.94 eV, at Γ. On this structure r²SCAN's gap is 6.81 eV, and its least direct gap is 6.86 eV. Here k is in the reciprocal axes of the conventional cell."]}, "run_times": {"this_calculation": ["The learned potential PET-MAD, first guess at the structure, which DFT may not use (42 atoms): 22 s on 4 vCPUs (AMD EPYC).", "r²SCAN single point, 3 runs (42 atoms): from 6 s to 8 s (both of those: 5×5×5 k-mesh) on 16 vCPUs (AMD EPYC), summing to 21 s.", "r²SCAN single point (42 atoms, 2×2×2 k-mesh): 4 s on 4 vCPUs (AMD EPYC).", "r²SCAN relaxation (42 atoms, 3×3×3 k-mesh, 4 steps): 7 s on 16 vCPUs (Intel Xeon).", "HSEsol relaxation (42 atoms, 2×2×2 k-mesh, 4 steps): 1.8 min on 16 vCPUs (AMD EPYC).", "r²SCAN single point with band energies, 3 runs (42 atoms, 3×3×3 k-mesh): from 6 s (bands at 10 k-points) to 13 s (bands at 51 k-points) on 16 vCPUs, summing to 25 s.", "HSEsol single point with band energies (42 atoms, 3×3×3 k-mesh, bands at 1 k-point): 67 s on 16 vCPUs (Intel Xeon).", "Together these used 63 vCPU-minutes."]}}